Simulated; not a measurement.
{"formula": "Ho3Co2Ge3", "space_group": "Cmcm", "property": "surface energy and work function", "of": {"face": "(1 0 0)", "termination": "Ho3Co2Ge3, with Ho3Co2Ge3 at 2.09 Å beneath it as cut"}, "method": {"name": "r²SCAN on a slab", "program": "our DFT code", "known_error": "In our r²SCAN tests on four faces of Fe and Ni, work functions were 0.25 to 1.0 eV too low, and Fe's mean surface energy matched measurement; other magnets' are untested."}, "notes": ["The slab was started in the crystal's magnetic order, and no other was tried at the face.", "The surface stress is rough: in our test on one face of a metal, it went from 0.8 to 1.9 N/m with the mesh and the thickness.", "The moments are sizes, for each element's outermost atoms, however deep those lie. Each is within a sphere whose radius is about 0.4 of its atom's shortest bond, so a change in that bond at the face changes the value by that alone.", "The cut breaks 19.6 Ho–Ge (2.92 to 3.12 Å), 11.2 Ho–Co (3.00 to 3.16 Å), 5.6 Co–Ge (2.37 Å) and 5.6 Ho–Ho (3.66 Å) bonds per nm², for the two new faces together.", "The slab is bare and stoichiometric. A learned potential (PET-OMat) chose its cut and starting positions, from which r²SCAN relaxed it. A reconstruction may have been missed, and no other thickness was tried.", "The remaining notes are on the crystal's structure and ground state.", "Ho is calculated as trivalent, with its 4f electrons held in the core, so their moment and levels are left out. Its PAW file is pslibrary's, regenerated with an added f projector that was set by agreement with VASP.", "r²SCAN can give a metal moments that are too large, or that the real one lacks, and can choose the wrong order."], "structure": {"cell": {"a": 4.17, "b": 10.366, "c": 13.812}, "sites": [["Ho", "4c", 0, 0.1371, 0.25], ["Ho", "8f", 0, 0.4156, 0.1097], ["Co", "8f", 0, 0.2904, 0.5871], ["Ge", "4c", 0, 0.8343, 0.25], ["Ge", "8f", 0, 0.1207, 0.0412]], "relaxed_in": "r²SCAN", "starting_structure": "a calculated one from the Open Quantum Materials Database", "slab": {"atoms": 96, "thickness_A": 12.5, "surface_cell": {"a": 10.37, "b": 13.81, "gamma": 90.0}}}, "values": {"surface_energy_J_per_m2": 1.71, "work_function_eV": 3.94, "tensile_surface_stress_averaged_over_directions_N_per_m": 1.3, "outer_atoms_move_out_from_slab_middle_A": {"Ge": {"least": -0.09, "greatest": 0.12}, "Ho": -0.05, "Co": -0.08}, "moment_within_spheres_of_topmost_atoms_μB": {"Co": 1.72}, "their_moment_within_spheres_in_the_crystal_μB": {"Co": 1.26}}, "ground_state": {"method": "r²SCAN", "program": "our DFT code", "energy_above_hull_meV_per_atom": 0, "magnetic_order_without_4f_moments": "antiferromagnetic"}, "run_times": {"this_property": ["The learned potential PET-OMat, first guess at the structure, which DFT may not use (32 atoms): 10 s on 4 vCPUs (AMD EPYC).", "The learned potential PET-OMat, screening and relaxations of candidate slabs, 3 runs (at most 96 atoms): from 49 s (1 face) to 4.5 min (8 faces) on 16 vCPUs (AMD EPYC), summing to 6.6 min.", "Our DFT code, r²SCAN relaxation in a fixed cell, 3 runs (spin-polarised, cell with vacuum): from 99 s (32 atoms, 36 k-points, 7 steps) to 7.5 min (96 atoms, 12 k-points, 8 steps) on 16 vCPUs, summing to 13 min.", "Our DFT code, r²SCAN single point, 6 runs (spin-polarised): from 98 s (32 atoms, 52 k-points, cell with vacuum) to 12 min (96 atoms, 24 k-points, cell with vacuum) on 16 vCPUs, summing to 26 min.", "Together these used 12 vCPU-hours.", "These runs were for 3 cuts of its faces together."]}}